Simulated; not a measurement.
{"material": "amorphous B₀.₆Si₀.₄O₁.₀₃N₀.₄₄ on 4H-SiC", "family": "amorphous insulators on GaN and silicon carbide", "design": {"channel": "4H-SiC", "host": "B", "guest": "Si", "share": 0.4, "nitrogen": 0.3}, "what": "one periodic stack of amorphous B₀.₆Si₀.₄O₁.₀₃N₀.₄₄ and 4H-SiC(0001), with two interfaces", "formula": "B30C120H24N26O58Si140", "method": "Quenched from the melt with the learned potential PET-MAD, and partly relaxed in r²SCAN with the channel's inner planes held. The barriers use this stack's line-up, HSE06 edges for the channel, and dielectric-dependent PBE0 edges for the vibrating glass. The channel is two mirrored halves, whose backs are capped with hydrogen and face each other across a gap.", "check_against_measurements": {"summary": "Barriers for holes were compared with 18 photoemission values from three groups, mostly of simple oxides on GaN. A change of insulator within one group's values was 0.63 eV off, against 1.03 eV for predicting no change, but among the metal oxides alone it was hardly better than predicting no change. Barriers for electrons failed the same check (1.6 eV off, no better than no change), and oxynitrides, the interface's own dipole and the other properties are unchecked.", "properties": {"barrier for holes": {"bar": "missed, with an error in a change of 0.63 eV, where 0.5 was allowed and predicting no change gives 1.03", "least_change_taken_as_resolved": "0.65 eV"}}, "failed": {"barrier for electrons": "an error in a change of 1.63 eV, against a bar of 0.50 and 1.60 for predicting no change"}}, "known_limit": "Against 12 measured cases on GaN and SiC, ten of this method's conduction edges were within about 0.8 eV, as often high as low. MgO's was about 3 eV too low, and that of an oxide of Al and Ti 1.5 eV too high. So a change in the barrier for electrons between insulators was no better than predicting none.", "caveats": ["By our own rule, a cell is partly crystallised if its cations' strongest Bragg peak is over half a perfect crystal's. Glassy ones have 0.15 to 0.4 of it, and some lie between.", "The hybrid's gaps of these glasses can miss those of real films by about 2 eV either way. Silica's is 9.9 eV against a measured 8.9 (Afanas'ev and Stesmans, 2000), and MgO's barriers on GaN are 2.3 eV for holes and 0.1 for electrons, against a measured 1.2 and 2.8 (Supardan and colleagues, 2019)."], "quench_ps": 13.8, "partly_crystallised": false, "strongest_bragg_peak_of_the_cations": 0.195, "barriers_ev": {"electrons": 3.456, "holes": 1.271}, "r2scan_gap_at_one_k_point_ev": 0.673, "largest_force_left_ev_angstrom": 0.141, "structure_from_learned_potential": {"lattice_angstrom": [[9.228, 5.328, 0.0], [-9.228, 5.328, 0.0], [0.0, 0.0, 47.169]], "sites_fractional": [["Si", 0.9964, 0.502, 0.5792], ["Si", 0.1518, 0.8244, 0.5803], ["Si", 0.0039, 0.9982, 0.5811], ["Si", 0.1619, 0.3362, 0.5816], ["Si", 0.3333, 0.6682, 0.5808], ["Si", 0.3329, 0.1619, 0.5828], ["Si", 0.4899, 0.4976, 0.5808], ["Si", 0.6663, 0.8337, 0.5795], ["Si", 0.4896, 0.9901, 0.5797], ["Si", 0.6645, 0.3336, 0.5808], ["Si", 0.8199, 0.6704, 0.5815], ["Si", 0.8372, 0.1732, 0.5801], ["C", 0.1644, 0.6657, 0.5681], ["C", 0.3235, 0.9931, 0.5672], ["C", 0.1677, 0.1693, 0.5695], ["C", 0.3268, 0.4994, 0.5673], ["C", 0.4993, 0.8319, 0.567], ["C", 0.4973, 0.3324, 0.569], ["C", 0.6569, 0.6634, 0.5667], ["C", 0.8367, 0.0034, 0.5688], ["C", 0.662, 0.1636, 0.5688], ["C", 0.8293, 0.5038, 0.5684], ["C", 0.9907, 0.8296, 0.5667], ["C", 0.9998, 0.3381, 0.5663], ["Si", 0.1665, 0.6665, 0.5274], ["Si", 0.3311, 0.9988, 0.5275], ["Si", 0.1673, 0.1673, 0.5283], ["Si", 0.3319, 0.4998, 0.5274], ["Si", 0.4998, 0.8329, 0.5271], ["Si", 0.4994, 0.333, 0.528], ["Si", 0.6649, 0.6657, 0.5271], ["Si", 0.8345, 0.0009, 0.5278], ["Si", 0.6656, 0.1659, 0.5278], ["Si", 0.8326, 0.5012, 0.5276], ["Si", 0.9982, 0.8327, 0.5272], ["Si", 0.0007, 0.3347, 0.5268], ["C", 0.1667, 0.5, 0.5144], ["C", 0.3333, 0.8333, 0.5144], ["C", 0.1667, 1.0, 0.5144], ["C", 0.3333, 0.3333, 0.5144], ["C", 0.5, 0.6667, 0.5144], ["C", 0.5, 0.1667, 0.5144], ["C", 0.6667, 0.5, 0.5144], ["C", 0.8333, 0.8333, 0.5144], ["C", 0.6667, 1.0, 0.5144], ["C", 0.8333, 0.3333, 0.5144], ["C", 0.0, 0.6667, 0.5144], ["C", 0.0, 0.1667, 0.5144], ["Si", 0.1667, 0.5, 0.4742], ["Si", 0.3333, 0.8333, 0.4742], ["Si", 0.1667, 1.0, 0.4742], ["Si", 0.3333, 0.3333, 0.4742], ["Si", 0.5, 0.6667, 0.4742], ["Si", 0.5, 0.1667, 0.4742], ["Si", 0.6667, 0.5, 0.4742], ["Si", 0.8333, 0.8333, 0.4742], ["Si", 0.6667, 1.0, 0.4742], ["Si", 0.8333, 0.3333, 0.4742], ["Si", 0.0, 0.6667, 0.4742], ["Si", 0.0, 0.1667, 0.4742], ["C", 0.1667, 0.6667, 0.4609], ["C", 0.3333, 0.0, 0.4609], ["C", 0.1667, 0.1667, 0.4609], ["C", 0.3333, 0.5, 0.4609], ["C", 0.5, 0.8333, 0.4609], ["C", 0.5, 0.3333, 0.4609], ["C", 0.6667, 0.6667, 0.4609], ["C", 0.8333, 0.0, 0.4609], ["C", 0.6667, 0.1667, 0.4609], ["C", 0.8333, 0.5, 0.4609], ["C", 0.0, 0.8333, 0.4609], ["C", 0.0, 0.3333, 0.4609], ["Si", 0.1667, 0.6667, 0.4208], ["Si", 0.3333, 0.0, 0.4208], ["Si", 0.1667, 0.1667, 0.4208], ["Si", 0.3333, 0.5, 0.4208], ["Si", 0.5, 0.8333, 0.4208], ["Si", 0.5, 0.3333, 0.4208], ["Si", 0.6667, 0.6667, 0.4208], ["Si", 0.8333, 0.0, 0.4208], ["Si", 0.6667, 0.1667, 0.4208], ["Si", 0.8333, 0.5, 0.4208], ["Si", 0.0, 0.8333, 0.4208], ["Si", 0.0, 0.3333, 0.4208], ["C", 1.0, 0.5, 0.4076], ["C", 0.1667, 0.8333, 0.4076], ["C", 0.0, 0.0, 0.4076], ["C", 0.1667, 0.3333, 0.4076], ["C", 0.3333, 0.6667, 0.4076], ["C", 0.3333, 0.1667, 0.4076], ["C", 0.5, 0.5, 0.4076], ["C", 0.6667, 0.8333, 0.4076], ["C", 0.5, 1.0, 0.4076], ["C", 0.6667, 0.3333, 0.4076], ["C", 0.8333, 0.6667, 0.4076], ["C", 0.8333, 0.1667, 0.4076], ["Si", 1.0, 0.5, 0.3675], ["Si", 0.1667, 0.8333, 0.3675], ["Si", 0.0, 0.0, 0.3675], ["Si", 0.1667, 0.3333, 0.3675], ["Si", 0.3333, 0.6667, 0.3675], ["Si", 0.3333, 0.1667, 0.3675], ["Si", 0.5, 0.5, 0.3675], ["Si", 0.6667, 0.8333, 0.3675], ["Si", 0.5, 1.0, 0.3675], ["Si", 0.6667, 0.3333, 0.3675], ["Si", 0.8333, 0.6667, 0.3675], ["Si", 0.8333, 0.1667, 0.3675], ["C", 0.1667, 0.6667, 0.3541], ["C", 0.3333, 0.0, 0.3541], ["C", 0.1667, 0.1667, 0.3541], ["C", 0.3333, 0.5, 0.3541], ["C", 0.5, 0.8333, 0.3541], ["C", 0.5, 0.3333, 0.3541], ["C", 0.6667, 0.6667, 0.3541], ["C", 0.8333, 0.0, 0.3541], ["C", 0.6667, 0.1667, 0.3541], ["C", 0.8333, 0.5, 0.3541], ["C", 0.0, 0.8333, 0.3541], ["C", 0.0, 0.3333, 0.3541], ["H", 0.1667, 0.6667, 0.3314], ["H", 0.3333, 0.0, 0.3314], ["H", 0.1667, 0.1667, 0.3314], ["H", 0.3333, 0.5, 0.3314], ["H", 0.5, 0.8333, 0.3314], ["H", 0.5, 0.3333, 0.3314], ["H", 0.6667, 0.6667, 0.3314], ["H", 0.8333, 0.0, 0.3314], ["H", 0.6667, 0.1667, 0.3314], ["H", 0.8333, 0.5, 0.3314], ["H", 0.0, 0.8333, 0.3314], ["H", 0.0, 0.3333, 0.3314], ["Si", 0.0076, 0.5034, 0.0008], ["Si", 0.1775, 0.8409, 0.9981], ["Si", 0.0043, 0.0074, 0.9974], ["Si", 0.1711, 0.3385, 0.0015], ["Si", 0.3417, 0.6728, 0.0005], ["Si", 0.3507, 0.1781, 0.9977], ["Si", 0.502, 0.5004, 0.0002], ["Si", 0.6725, 0.8369, 0.0012], ["Si", 0.5081, 0.0019, 0.0009], ["Si", 0.6722, 0.3355, 0.0021], ["Si", 0.8451, 0.6706, 0.9981], ["Si", 0.84, 0.1729, 0.0015], ["C", 0.1732, 0.6721, 0.0127], ["C", 0.342, 0.0074, 0.0119], ["C", 0.1756, 0.1704, 0.0109], ["C", 0.3382, 0.5045, 0.0136], ["C", 0.506, 0.836, 0.0149], ["C", 0.5074, 0.3393, 0.0144], ["C", 0.6737, 0.668, 0.0114], ["C", 0.8394, 0.0042, 0.013], ["C", 0.6719, 0.1687, 0.0141], ["C", 0.8404, 0.5041, 0.0129], ["C", 0.0074, 0.8404, 0.0112], ["C", 0.0055, 0.3374, 0.0153], ["Si", 0.1679, 0.6678, 0.0531], ["Si", 0.3346, 0.0016, 0.0527], ["Si", 0.1683, 0.1665, 0.0525], ["Si", 0.334, 0.5009, 0.0536], ["Si", 0.5007, 0.8337, 0.0541], ["Si", 0.5006, 0.334, 0.0538], ["Si", 0.6681, 0.6665, 0.0528], ["Si", 0.8346, 0.0007, 0.0534], ["Si", 0.6672, 0.1665, 0.0539], ["Si", 0.8347, 0.5012, 0.0533], ["Si", 0.0013, 0.8349, 0.0524], ["Si", 0.0008, 0.3341, 0.0543], ["C", 0.1667, 0.5, 0.0666], ["C", 0.3333, 0.8333, 0.0666], ["C", 0.1667, 1.0, 0.0666], ["C", 0.3333, 0.3333, 0.0666], ["C", 0.5, 0.6667, 0.0666], ["C", 0.5, 0.1667, 0.0666], ["C", 0.6667, 0.5, 0.0666], ["C", 0.8333, 0.8333, 0.0666], ["C", 0.6667, 1.0, 0.0666], ["C", 0.8333, 0.3333, 0.0666], ["C", 0.0, 0.6667, 0.0666], ["C", 0.0, 0.1667, 0.0666], ["Si", 0.1667, 0.5, 0.1068], ["Si", 0.3333, 0.8333, 0.1068], ["Si", 0.1667, 1.0, 0.1068], ["Si", 0.3333, 0.3333, 0.1068], ["Si", 0.5, 0.6667, 0.1068], ["Si", 0.5, 0.1667, 0.1068], ["Si", 0.6667, 0.5, 0.1068], ["Si", 0.8333, 0.8333, 0.1068], ["Si", 0.6667, 1.0, 0.1068], ["Si", 0.8333, 0.3333, 0.1068], ["Si", 0.0, 0.6667, 0.1068], ["Si", 0.0, 0.1667, 0.1068], ["C", 0.1667, 0.6667, 0.1201], ["C", 0.3333, 0.0, 0.1201], ["C", 0.1667, 0.1667, 0.1201], ["C", 0.3333, 0.5, 0.1201], ["C", 0.5, 0.8333, 0.1201], ["C", 0.5, 0.3333, 0.1201], ["C", 0.6667, 0.6667, 0.1201], ["C", 0.8333, 0.0, 0.1201], ["C", 0.6667, 0.1667, 0.1201], ["C", 0.8333, 0.5, 0.1201], ["C", 0.0, 0.8333, 0.1201], ["C", 0.0, 0.3333, 0.1201], ["Si", 0.1667, 0.6667, 0.1602], ["Si", 0.3333, 0.0, 0.1602], ["Si", 0.1667, 0.1667, 0.1602], ["Si", 0.3333, 0.5, 0.1602], ["Si", 0.5, 0.8333, 0.1602], ["Si", 0.5, 0.3333, 0.1602], ["Si", 0.6667, 0.6667, 0.1602], ["Si", 0.8333, 0.0, 0.1602], ["Si", 0.6667, 0.1667, 0.1602], ["Si", 0.8333, 0.5, 0.1602], ["Si", 0.0, 0.8333, 0.1602], ["Si", 0.0, 0.3333, 0.1602], ["C", 1.0, 0.5, 0.1734], ["C", 0.1667, 0.8333, 0.1734], ["C", 0.0, 0.0, 0.1734], ["C", 0.1667, 0.3333, 0.1734], ["C", 0.3333, 0.6667, 0.1734], ["C", 0.3333, 0.1667, 0.1734], ["C", 0.5, 0.5, 0.1734], ["C", 0.6667, 0.8333, 0.1734], ["C", 0.5, 1.0, 0.1734], ["C", 0.6667, 0.3333, 0.1734], ["C", 0.8333, 0.6667, 0.1734], ["C", 0.8333, 0.1667, 0.1734], ["Si", 1.0, 0.5, 0.2135], ["Si", 0.1667, 0.8333, 0.2135], ["Si", 0.0, 0.0, 0.2135], ["Si", 0.1667, 0.3333, 0.2135], ["Si", 0.3333, 0.6667, 0.2135], ["Si", 0.3333, 0.1667, 0.2135], ["Si", 0.5, 0.5, 0.2135], ["Si", 0.6667, 0.8333, 0.2135], ["Si", 0.5, 1.0, 0.2135], ["Si", 0.6667, 0.3333, 0.2135], ["Si", 0.8333, 0.6667, 0.2135], ["Si", 0.8333, 0.1667, 0.2135], ["C", 0.1667, 0.6667, 0.2269], ["C", 0.3333, 0.0, 0.2269], ["C", 0.1667, 0.1667, 0.2269], ["C", 0.3333, 0.5, 0.2269], ["C", 0.5, 0.8333, 0.2269], ["C", 0.5, 0.3333, 0.2269], ["C", 0.6667, 0.6667, 0.2269], ["C", 0.8333, 0.0, 0.2269], ["C", 0.6667, 0.1667, 0.2269], ["C", 0.8333, 0.5, 0.2269], ["C", 0.0, 0.8333, 0.2269], ["C", 0.0, 0.3333, 0.2269], ["H", 0.1667, 0.6667, 0.2496], ["H", 0.3333, 0.0, 0.2496], ["H", 0.1667, 0.1667, 0.2496], ["H", 0.3333, 0.5, 0.2496], ["H", 0.5, 0.8333, 0.2496], ["H", 0.5, 0.3333, 0.2496], ["H", 0.6667, 0.6667, 0.2496], ["H", 0.8333, 0.0, 0.2496], ["H", 0.6667, 0.1667, 0.2496], ["H", 0.8333, 0.5, 0.2496], ["H", 0.0, 0.8333, 0.2496], ["H", 0.0, 0.3333, 0.2496], ["O", 0.6171, 0.3431, 0.7157], ["B", 0.278, 0.6109, 0.8688], ["B", 0.7238, 0.6702, 0.6824], ["O", 0.6736, 0.2416, 0.8449], ["N", 0.7221, 0.6733, 0.8375], ["O", 0.6431, 0.3623, 0.7702], ["O", 0.0418, 0.8817, 0.6591], ["O", 0.99, 0.024, 0.9627], ["O", 0.9492, 0.3648, 0.8288], ["O", 0.915, 0.8651, 0.9237], ["O", 0.0002, 0.9001, 0.7324], ["N", 0.1713, 0.0567, 0.8324], ["O", 0.4398, 0.686, 0.7646], ["O", 0.4967, 0.7249, 0.7049], ["O", 0.1289, 0.8261, 0.859], ["N", 0.3101, 0.4928, 0.7218], ["Si", 0.7231, 0.1316, 0.8583], ["N", 0.1203, 0.5428, 0.8694], ["O", 0.3437, 0.3524, 0.9243], ["B", 0.9673, 0.7463, 0.672], ["Si", 0.0085, 0.339, 0.9548], ["N", 0.3542, 0.1396, 0.6183], ["O", 0.3117, 0.1987, 0.791], ["B", 0.899, 0.8534, 0.711], ["O", 0.2773, 0.2244, 0.8809], ["B", 0.3761, 0.3336, 0.8973], ["Si", 0.8222, 0.3335, 0.6306], ["O", 0.9175, 0.425, 0.7839], ["O", 0.0106, 0.4853, 0.9659], ["O", 0.9711, 0.2048, 0.6589], ["O", 0.0264, 0.9826, 0.6156], ["B", 0.6218, 0.4734, 0.7171], ["O", 0.7966, 0.2672, 0.7413], ["B", 0.4007, 0.0489, 0.6224], ["O", 0.3378, 0.8011, 0.7322], ["O", 0.2703, 0.0023, 0.7264], ["B", 0.7421, 0.3871, 0.8499], ["B", 0.0604, 0.8923, 0.6306], ["O", 0.7571, 0.4374, 0.8767], ["N", 0.7126, 0.7651, 0.6604], ["B", 0.0252, 0.6513, 0.6309], ["O", 0.1376, 0.9732, 0.7795], ["O", 0.6421, 0.8086, 0.8745], ["N", 0.87, 0.7165, 0.6948], ["B", 0.3981, 0.5177, 0.834], ["N", 0.7102, 0.6017, 0.7911], ["Si", 0.223, 0.353, 0.7464], ["N", 0.0987, 0.7895, 0.6165], ["B", 0.7581, 0.5838, 0.8189], ["O", 0.4722, 0.4804, 0.9654], ["Si", 0.1513, 0.7186, 0.8807], ["O", 0.5313, 0.8441, 0.9208], ["B", 0.8215, 0.1588, 0.6655], ["N", 0.3553, 0.3695, 0.828], ["O", 0.867, 0.6692, 0.9634], ["O", 0.6895, 0.3401, 0.6158], ["N", 0.1895, 0.8426, 0.9626], ["B", 0.5468, 0.2707, 0.9508], ["O", 0.9785, 0.5108, 0.6173], ["B", 0.4188, 0.8157, 0.6319], ["O", 0.1543, 0.3431, 0.9668], ["N", 0.8762, 0.2248, 0.8786], ["B", 0.3956, 0.3521, 0.9506], ["O", 0.006, 0.3281, 0.9209], ["Si", 0.2259, 0.226, 0.8486], ["B", 0.0125, 0.2592, 0.6321], ["O", 0.6591, 0.8388, 0.9664], ["O", 0.3586, 0.5522, 0.8593], ["O", 0.5224, 0.0938, 0.7464], ["Si", 0.019, 0.3614, 0.8591], ["Si", 0.6513, 0.4361, 0.9011], ["O", 0.4524, 0.8333, 0.6594], ["B", 0.5516, 0.9553, 0.6752], ["O", 0.6752, 0.8306, 0.614], ["O", 0.8412, 0.1343, 0.7848], ["N", 0.7074, 0.0145, 0.6697], ["N", 0.8769, 0.2239, 0.615], ["B", 0.8943, 0.431, 0.8119], ["O", 0.8613, 0.1987, 0.967], ["B", 0.2046, 0.0677, 0.8018], ["Si", 0.6541, 0.7142, 0.8073], ["Si", 0.5161, 0.8402, 0.9542], ["O", 0.9748, 0.6336, 0.6577], ["N", 0.3977, 0.2211, 0.9613], ["O", 0.1089, 0.2804, 0.852], ["Si", 0.5217, 0.8527, 0.8872], ["O", 0.7945, 0.2779, 0.6627], ["Si", 0.7817, 0.8021, 0.8626], ["B", 0.7244, 0.7567, 0.6306], ["N", 0.3374, 0.7561, 0.8795], ["B", 0.7731, 0.0243, 0.8043], ["O", 0.7313, 0.8824, 0.7968], ["O", 0.5183, 0.9859, 0.9661], ["B", 0.9344, 0.9903, 0.9356], ["N", 0.0661, 0.7188, 0.9142], ["O", 0.7907, 0.6853, 0.6162], ["O", 0.3491, 0.5102, 0.6643], ["B", 0.0783, 0.9249, 0.8521], ["O", 0.7543, 0.5932, 0.9148], ["N", 0.5932, 0.5416, 0.6925], ["Si", 0.3263, 0.5051, 0.6309], ["O", 0.4596, 0.4938, 0.6152], ["N", 0.158, 0.3541, 0.6193], ["O", 0.5794, 0.2971, 0.9222], ["B", 0.6682, 0.502, 0.7679], ["B", 0.3388, 0.3329, 0.7984], ["O", 0.647, 0.5484, 0.742], ["O", 0.5873, 0.0175, 0.8769], ["B", 0.9226, 0.1998, 0.9063], ["Si", 0.4039, 0.973, 0.7248], ["O", 0.3698, 0.6961, 0.9658], ["Si", 0.9074, 0.2856, 0.7667], ["O", 0.6657, 0.3212, 0.9675], ["N", 0.9517, 0.9142, 0.8634], ["N", 0.8101, 0.4862, 0.8261], ["Si", 0.9009, 0.711, 0.93], ["O", 0.7443, 0.0468, 0.8315], ["O", 0.0638, 0.3323, 0.7535], ["N", 0.4511, 0.9544, 0.6165], ["O", 0.1948, 0.1913, 0.7393], ["N", 0.4693, 0.6269, 0.8115], ["B", 0.7514, 0.9017, 0.6778], ["B", 0.4069, 0.5771, 0.7836], ["Si", 0.6431, 0.2637, 0.7434], ["Si", 0.4379, 0.5566, 0.694], ["N", 0.3463, 0.6724, 0.6179], ["O", 0.4913, 0.0057, 0.6945], ["O", 0.5112, 0.4282, 0.8862], ["N", 0.8246, 0.923, 0.7029], ["Si", 0.1512, 0.0208, 0.7452], ["B", 0.145, 0.7807, 0.9387], ["O", 0.8989, 0.0712, 0.9176], ["Si", 0.3884, 0.6797, 0.7322], ["N", 0.3318, 0.4252, 0.7767]]}, "structure_after_r2scan": {"lattice_angstrom": [[9.228, 5.328, 0.0], [-9.228, 5.328, 0.0], [0.0, 0.0, 47.169]], "sites_fractional": [["Si", 0.9954, 0.4993, 0.5795], ["Si", 0.1514, 0.8224, 0.5807], ["Si", 0.0034, 0.9955, 0.5815], ["Si", 0.161, 0.3333, 0.5817], ["Si", 0.332, 0.6654, 0.581], ["Si", 0.3329, 0.1596, 0.5831], ["Si", 0.4892, 0.4954, 0.581], ["Si", 0.6655, 0.8316, 0.5801], ["Si", 0.4889, 0.9882, 0.5802], ["Si", 0.6643, 0.3317, 0.5812], ["Si", 0.8191, 0.6681, 0.5819], ["Si", 0.8363, 0.1706, 0.5804], ["C", 0.1635, 0.6635, 0.5681], ["C", 0.3235, 0.9915, 0.5672], ["C", 0.167, 0.1668, 0.5695], ["C", 0.3263, 0.4972, 0.5672], ["C", 0.4984, 0.8301, 0.5672], ["C", 0.4973, 0.331, 0.5691], ["C", 0.6561, 0.6615, 0.5668], ["C", 0.8359, 0.001, 0.5689], ["C", 0.6613, 0.1617, 0.5689], ["C", 0.829, 0.502, 0.5685], ["C", 0.9904, 0.8277, 0.5667], ["C", 0.9988, 0.3356, 0.5663], ["Si", 0.1663, 0.6661, 0.5276], ["Si", 0.3308, 0.9983, 0.5277], ["Si", 0.1672, 0.1668, 0.5285], ["Si", 0.3318, 0.4995, 0.5275], ["Si", 0.4997, 0.8326, 0.5274], ["Si", 0.4995, 0.3328, 0.5283], ["Si", 0.6647, 0.6654, 0.5274], ["Si", 0.8344, 0.0004, 0.5281], ["Si", 0.6654, 0.1654, 0.528], ["Si", 0.8324, 0.5011, 0.5278], ["Si", 0.9981, 0.8324, 0.5274], ["Si", 0.0007, 0.3343, 0.527], ["C", 0.1667, 0.5, 0.5144], ["C", 0.3333, 0.8333, 0.5144], ["C", 0.1667, 1.0, 0.5144], ["C", 0.3333, 0.3333, 0.5144], ["C", 0.5, 0.6667, 0.5144], ["C", 0.5, 0.1667, 0.5144], ["C", 0.6667, 0.5, 0.5144], ["C", 0.8333, 0.8333, 0.5144], ["C", 0.6667, 1.0, 0.5144], ["C", 0.8333, 0.3333, 0.5144], ["C", 0.0, 0.6667, 0.5144], ["C", 0.0, 0.1667, 0.5144], ["Si", 0.1667, 0.5, 0.4742], ["Si", 0.3333, 0.8333, 0.4742], ["Si", 0.1667, 1.0, 0.4742], ["Si", 0.3333, 0.3333, 0.4742], ["Si", 0.5, 0.6667, 0.4742], ["Si", 0.5, 0.1667, 0.4742], ["Si", 0.6667, 0.5, 0.4742], ["Si", 0.8333, 0.8333, 0.4742], ["Si", 0.6667, 1.0, 0.4742], ["Si", 0.8333, 0.3333, 0.4742], ["Si", 0.0, 0.6667, 0.4742], ["Si", 0.0, 0.1667, 0.4742], ["C", 0.1667, 0.6667, 0.4609], ["C", 0.3333, 0.0, 0.4609], ["C", 0.1667, 0.1667, 0.4609], ["C", 0.3333, 0.5, 0.4609], ["C", 0.5, 0.8333, 0.4609], ["C", 0.5, 0.3333, 0.4609], ["C", 0.6667, 0.6667, 0.4609], ["C", 0.8333, 0.0, 0.4609], ["C", 0.6667, 0.1667, 0.4609], ["C", 0.8333, 0.5, 0.4609], ["C", 0.0, 0.8333, 0.4609], ["C", 0.0, 0.3333, 0.4609], ["Si", 0.1667, 0.6667, 0.4208], ["Si", 0.3333, 0.0, 0.4208], ["Si", 0.1667, 0.1667, 0.4208], ["Si", 0.3333, 0.5, 0.4208], ["Si", 0.5, 0.8333, 0.4208], ["Si", 0.5, 0.3333, 0.4208], ["Si", 0.6667, 0.6667, 0.4208], ["Si", 0.8333, 0.0, 0.4208], ["Si", 0.6667, 0.1667, 0.4208], ["Si", 0.8333, 0.5, 0.4208], ["Si", 0.0, 0.8333, 0.4208], ["Si", 0.0, 0.3333, 0.4208], ["C", 1.0, 0.5, 0.4076], ["C", 0.1667, 0.8333, 0.4076], ["C", 0.0, 0.0, 0.4076], ["C", 0.1667, 0.3333, 0.4076], ["C", 0.3333, 0.6667, 0.4076], ["C", 0.3333, 0.1667, 0.4076], ["C", 0.5, 0.5, 0.4076], ["C", 0.6667, 0.8333, 0.4076], ["C", 0.5, 1.0, 0.4076], ["C", 0.6667, 0.3333, 0.4076], ["C", 0.8333, 0.6667, 0.4076], ["C", 0.8333, 0.1667, 0.4076], ["Si", 1.0, 0.5, 0.3675], ["Si", 0.1667, 0.8333, 0.3675], ["Si", 0.0, 0.0, 0.3675], ["Si", 0.1667, 0.3333, 0.3675], ["Si", 0.3333, 0.6667, 0.3675], ["Si", 0.3333, 0.1667, 0.3675], ["Si", 0.5, 0.5, 0.3675], ["Si", 0.6667, 0.8333, 0.3675], ["Si", 0.5, 1.0, 0.3675], ["Si", 0.6667, 0.3333, 0.3675], ["Si", 0.8333, 0.6667, 0.3675], ["Si", 0.8333, 0.1667, 0.3675], ["C", 0.1667, 0.6667, 0.3541], ["C", 0.3333, 0.0, 0.3541], ["C", 0.1667, 0.1667, 0.3541], ["C", 0.3333, 0.5, 0.3541], ["C", 0.5, 0.8333, 0.3541], ["C", 0.5, 0.3333, 0.3541], ["C", 0.6667, 0.6667, 0.3541], ["C", 0.8333, 0.0, 0.3541], ["C", 0.6667, 0.1667, 0.3541], ["C", 0.8333, 0.5, 0.3541], ["C", 0.0, 0.8333, 0.3541], ["C", 0.0, 0.3333, 0.3541], ["H", 0.1667, 0.6667, 0.3314], ["H", 0.3333, 0.0, 0.3314], ["H", 0.1667, 0.1667, 0.3314], ["H", 0.3333, 0.5, 0.3314], ["H", 0.5, 0.8333, 0.3314], ["H", 0.5, 0.3333, 0.3314], ["H", 0.6667, 0.6667, 0.3314], ["H", 0.8333, 0.0, 0.3314], ["H", 0.6667, 0.1667, 0.3314], ["H", 0.8333, 0.5, 0.3314], ["H", 0.0, 0.8333, 0.3314], ["H", 0.0, 0.3333, 0.3314], ["Si", 0.0048, 0.5004, 0.0006], ["Si", 0.1737, 0.8376, 0.998], ["Si", 0.0009, 0.0041, 0.9974], ["Si", 0.168, 0.336, 0.0014], ["Si", 0.339, 0.6705, 0.0006], ["Si", 0.3474, 0.1751, 0.9979], ["Si", 0.4981, 0.4975, 1.0], ["Si", 0.6697, 0.8348, 0.0011], ["Si", 0.5056, 0.9996, 0.0009], ["Si", 0.6693, 0.3326, 0.0019], ["Si", 0.8414, 0.6672, 0.9979], ["Si", 0.8373, 0.1704, 0.0016], ["C", 0.1704, 0.6693, 0.0127], ["C", 0.3393, 0.0044, 0.012], ["C", 0.1726, 0.168, 0.011], ["C", 0.3353, 0.5023, 0.0136], ["C", 0.5038, 0.834, 0.0151], ["C", 0.5052, 0.3373, 0.0145], ["C", 0.6708, 0.6657, 0.0112], ["C", 0.8367, 0.0018, 0.0132], ["C", 0.6696, 0.1666, 0.0142], ["C", 0.8378, 0.5014, 0.0128], ["C", 0.004, 0.8374, 0.0112], ["C", 0.0031, 0.3351, 0.0154], ["Si", 0.1673, 0.6671, 0.053], ["Si", 0.3342, 0.0011, 0.0526], ["Si", 0.1679, 0.1661, 0.0524], ["Si", 0.3335, 0.5005, 0.0535], ["Si", 0.5005, 0.8335, 0.0541], ["Si", 0.5005, 0.3339, 0.0537], ["Si", 0.6675, 0.6659, 0.0526], ["Si", 0.8341, 0.0003, 0.0532], ["Si", 0.6669, 0.1661, 0.0538], ["Si", 0.8342, 0.5006, 0.0531], ["Si", 0.0007, 0.8344, 0.0522], ["Si", 0.0005, 0.3338, 0.0542], ["C", 0.1667, 0.5, 0.0666], ["C", 0.3333, 0.8333, 0.0666], ["C", 0.1667, 1.0, 0.0666], ["C", 0.3333, 0.3333, 0.0666], ["C", 0.5, 0.6667, 0.0666], ["C", 0.5, 0.1667, 0.0666], ["C", 0.6667, 0.5, 0.0666], ["C", 0.8333, 0.8333, 0.0666], ["C", 0.6667, 1.0, 0.0666], ["C", 0.8333, 0.3333, 0.0666], ["C", 0.0, 0.6667, 0.0666], ["C", 0.0, 0.1667, 0.0666], ["Si", 0.1667, 0.5, 0.1068], ["Si", 0.3333, 0.8333, 0.1068], ["Si", 0.1667, 1.0, 0.1068], ["Si", 0.3333, 0.3333, 0.1068], ["Si", 0.5, 0.6667, 0.1068], ["Si", 0.5, 0.1667, 0.1068], ["Si", 0.6667, 0.5, 0.1068], ["Si", 0.8333, 0.8333, 0.1068], ["Si", 0.6667, 1.0, 0.1068], ["Si", 0.8333, 0.3333, 0.1068], ["Si", 0.0, 0.6667, 0.1068], ["Si", 0.0, 0.1667, 0.1068], ["C", 0.1667, 0.6667, 0.1201], ["C", 0.3333, 0.0, 0.1201], ["C", 0.1667, 0.1667, 0.1201], ["C", 0.3333, 0.5, 0.1201], ["C", 0.5, 0.8333, 0.1201], ["C", 0.5, 0.3333, 0.1201], ["C", 0.6667, 0.6667, 0.1201], ["C", 0.8333, 0.0, 0.1201], ["C", 0.6667, 0.1667, 0.1201], ["C", 0.8333, 0.5, 0.1201], ["C", 0.0, 0.8333, 0.1201], ["C", 0.0, 0.3333, 0.1201], ["Si", 0.1667, 0.6667, 0.1602], ["Si", 0.3333, 0.0, 0.1602], ["Si", 0.1667, 0.1667, 0.1602], ["Si", 0.3333, 0.5, 0.1602], ["Si", 0.5, 0.8333, 0.1602], ["Si", 0.5, 0.3333, 0.1602], ["Si", 0.6667, 0.6667, 0.1602], ["Si", 0.8333, 0.0, 0.1602], ["Si", 0.6667, 0.1667, 0.1602], ["Si", 0.8333, 0.5, 0.1602], ["Si", 0.0, 0.8333, 0.1602], ["Si", 0.0, 0.3333, 0.1602], ["C", 1.0, 0.5, 0.1734], ["C", 0.1667, 0.8333, 0.1734], ["C", 0.0, 0.0, 0.1734], ["C", 0.1667, 0.3333, 0.1734], ["C", 0.3333, 0.6667, 0.1734], ["C", 0.3333, 0.1667, 0.1734], ["C", 0.5, 0.5, 0.1734], ["C", 0.6667, 0.8333, 0.1734], ["C", 0.5, 1.0, 0.1734], ["C", 0.6667, 0.3333, 0.1734], ["C", 0.8333, 0.6667, 0.1734], ["C", 0.8333, 0.1667, 0.1734], ["Si", 1.0, 0.5, 0.2135], ["Si", 0.1667, 0.8333, 0.2135], ["Si", 0.0, 0.0, 0.2135], ["Si", 0.1667, 0.3333, 0.2135], ["Si", 0.3333, 0.6667, 0.2135], ["Si", 0.3333, 0.1667, 0.2135], ["Si", 0.5, 0.5, 0.2135], ["Si", 0.6667, 0.8333, 0.2135], ["Si", 0.5, 1.0, 0.2135], ["Si", 0.6667, 0.3333, 0.2135], ["Si", 0.8333, 0.6667, 0.2135], ["Si", 0.8333, 0.1667, 0.2135], ["C", 0.1667, 0.6667, 0.2269], ["C", 0.3333, 0.0, 0.2269], ["C", 0.1667, 0.1667, 0.2269], ["C", 0.3333, 0.5, 0.2269], ["C", 0.5, 0.8333, 0.2269], ["C", 0.5, 0.3333, 0.2269], ["C", 0.6667, 0.6667, 0.2269], ["C", 0.8333, 0.0, 0.2269], ["C", 0.6667, 0.1667, 0.2269], ["C", 0.8333, 0.5, 0.2269], ["C", 0.0, 0.8333, 0.2269], ["C", 0.0, 0.3333, 0.2269], ["H", 0.1667, 0.6667, 0.2496], ["H", 0.3333, 0.0, 0.2496], ["H", 0.1667, 0.1667, 0.2496], ["H", 0.3333, 0.5, 0.2496], ["H", 0.5, 0.8333, 0.2496], ["H", 0.5, 0.3333, 0.2496], ["H", 0.6667, 0.6667, 0.2496], ["H", 0.8333, 0.0, 0.2496], ["H", 0.6667, 0.1667, 0.2496], ["H", 0.8333, 0.5, 0.2496], ["H", 0.0, 0.8333, 0.2496], ["H", 0.0, 0.3333, 0.2496], ["O", 0.6108, 0.3264, 0.7149], ["B", 0.2635, 0.5939, 0.8692], ["B", 0.7157, 0.6558, 0.6819], ["O", 0.6616, 0.2239, 0.8445], ["N", 0.709, 0.6556, 0.8369], ["O", 0.6347, 0.3457, 0.7695], ["O", 0.0362, 0.8735, 0.6594], ["O", 0.9847, 0.0186, 0.9629], ["O", 0.937, 0.3501, 0.8292], ["O", 0.904, 0.8543, 0.9247], ["O", 0.9892, 0.8824, 0.7327], ["N", 0.1543, 0.039, 0.833], ["O", 0.4347, 0.6664, 0.7644], ["O", 0.4921, 0.7086, 0.705], ["O", 0.1169, 0.8104, 0.8595], ["N", 0.3041, 0.4753, 0.7218], ["Si", 0.7115, 0.1146, 0.8577], ["N", 0.1059, 0.5275, 0.8704], ["O", 0.332, 0.3424, 0.9245], ["B", 0.9598, 0.7367, 0.672], ["Si", 0.0037, 0.3336, 0.9543], ["N", 0.3545, 0.1362, 0.6184], ["O", 0.301, 0.1791, 0.7918], ["B", 0.8913, 0.8436, 0.7107], ["O", 0.2655, 0.2096, 0.8814], ["B", 0.3635, 0.3219, 0.8974], ["Si", 0.8205, 0.3281, 0.6311], ["O", 0.9082, 0.4055, 0.7836], ["O", 0.0072, 0.4803, 0.9658], ["O", 0.9702, 0.2013, 0.6591], ["O", 0.0272, 0.9795, 0.6158], ["B", 0.6139, 0.4565, 0.7161], ["O", 0.7873, 0.2486, 0.7408], ["B", 0.399, 0.0448, 0.6232], ["O", 0.3345, 0.7853, 0.7325], ["O", 0.2598, 0.9809, 0.7272], ["B", 0.7286, 0.3698, 0.849], ["B", 0.0577, 0.8864, 0.631], ["O", 0.7403, 0.4209, 0.8757], ["N", 0.7061, 0.7549, 0.6608], ["B", 0.0239, 0.6465, 0.631], ["O", 0.1242, 0.9546, 0.7801], ["O", 0.6263, 0.787, 0.8752], ["N", 0.861, 0.7043, 0.6944], ["B", 0.3814, 0.499, 0.8342], ["N", 0.6921, 0.5809, 0.7905], ["Si", 0.2139, 0.334, 0.7463], ["N", 0.0977, 0.7852, 0.6168], ["B", 0.7429, 0.5647, 0.8181], ["O", 0.4629, 0.4732, 0.9655], ["Si", 0.1389, 0.7035, 0.8812], ["O", 0.5229, 0.8392, 0.9207], ["B", 0.8198, 0.1532, 0.6659], ["N", 0.3387, 0.3507, 0.8283], ["O", 0.8588, 0.66, 0.9634], ["O", 0.6898, 0.3367, 0.6162], ["N", 0.1829, 0.8407, 0.9626], ["B", 0.5399, 0.264, 0.9507], ["O", 0.9787, 0.5064, 0.6174], ["B", 0.4168, 0.81, 0.632], ["O", 0.1493, 0.339, 0.9669], ["N", 0.8605, 0.2105, 0.8792], ["B", 0.3868, 0.3447, 0.9505], ["O", 0.9977, 0.3168, 0.9206], ["Si", 0.2102, 0.2087, 0.8491], ["B", 0.0108, 0.2541, 0.6324], ["O", 0.6548, 0.8369, 0.9664], ["O", 0.343, 0.5349, 0.8595], ["O", 0.5133, 0.0782, 0.7467], ["Si", 0.0046, 0.347, 0.8596], ["Si", 0.64, 0.4251, 0.9004], ["O", 0.452, 0.8265, 0.6594], ["B", 0.5493, 0.9481, 0.6754], ["O", 0.6734, 0.827, 0.6145], ["O", 0.8313, 0.1171, 0.7848], ["N", 0.7052, 0.0094, 0.67], ["N", 0.8749, 0.2197, 0.6154], ["B", 0.881, 0.4124, 0.8114], ["O", 0.8575, 0.1954, 0.9673], ["B", 0.1904, 0.0494, 0.8025], ["Si", 0.6387, 0.6947, 0.8068], ["Si", 0.5118, 0.8375, 0.9539], ["O", 0.9698, 0.6258, 0.6574], ["N", 0.3926, 0.2163, 0.9615], ["O", 0.095, 0.265, 0.8537], ["Si", 0.5088, 0.8365, 0.8869], ["O", 0.7947, 0.2748, 0.6633], ["Si", 0.7657, 0.7829, 0.8622], ["B", 0.7207, 0.7512, 0.6312], ["N", 0.3239, 0.7384, 0.8804], ["B", 0.7629, 0.0067, 0.8041], ["O", 0.7181, 0.8641, 0.7969], ["O", 0.5146, 0.9828, 0.9663], ["B", 0.925, 0.9808, 0.936], ["N", 0.056, 0.7088, 0.9151], ["O", 0.7896, 0.6817, 0.6164], ["O", 0.3423, 0.5009, 0.6643], ["B", 0.0631, 0.9068, 0.8525], ["O", 0.7451, 0.5814, 0.9144], ["N", 0.5863, 0.525, 0.6915], ["Si", 0.3239, 0.4998, 0.631], ["O", 0.4569, 0.4879, 0.6153], ["N", 0.1559, 0.3499, 0.6192], ["O", 0.572, 0.2888, 0.9222], ["B", 0.6548, 0.4835, 0.7671], ["B", 0.3251, 0.3126, 0.7988], ["O", 0.6336, 0.5294, 0.7411], ["O", 0.5736, 0.9992, 0.8757], ["B", 0.9098, 0.1871, 0.9065], ["Si", 0.3964, 0.9565, 0.7251], ["O", 0.3669, 0.6941, 0.9661], ["Si", 0.8979, 0.2668, 0.7662], ["O", 0.6589, 0.3141, 0.9675], ["N", 0.9359, 0.8909, 0.8645], ["N", 0.7958, 0.4676, 0.8252], ["Si", 0.8916, 0.6999, 0.9297], ["O", 0.7375, 0.0304, 0.8316], ["O", 0.0549, 0.3139, 0.7533], ["N", 0.4474, 0.9487, 0.6169], ["O", 0.1867, 0.1724, 0.7397], ["N", 0.4535, 0.6073, 0.8117], ["B", 0.7494, 0.8946, 0.6783], ["B", 0.3951, 0.5565, 0.7836], ["Si", 0.6352, 0.2473, 0.7428], ["Si", 0.4318, 0.5404, 0.694], ["N", 0.344, 0.6668, 0.6181], ["O", 0.4847, 0.9934, 0.6948], ["O", 0.4984, 0.4179, 0.8865], ["N", 0.8243, 0.9208, 0.703], ["Si", 0.1407, 0.0015, 0.7456], ["B", 0.1398, 0.7759, 0.9388], ["O", 0.8858, 0.0593, 0.9183], ["Si", 0.3834, 0.6627, 0.7321], ["N", 0.3191, 0.4047, 0.7769]]}, "definitions": "The barrier for holes is the channel's valence edge less the insulator's, and that for electrons is the insulator's conduction edge less the channel's. By our own rule, the glass's valence edge passes over one filled level for every 20 anions, which in oxides usually puts it 0.2 to 0.7 eV under the highest, and with nitrogen can put it further. Its conduction edge passes over up to as many empty levels that are spread over fewer than ten atoms.", "run_times": ["r²SCAN and HSE06 on the channel's crystal (8 atoms): 8 s on 16 vCPUs (Intel Xeon).", "melt, quench and vibrations of the glass with PET-MAD, 6 runs (129 atoms): 2,618 to 5,615 s each on 4 vCPUs (AMD EPYC).", "r²SCAN relaxation of the glass in the DFT code, 6 runs (129 atoms): 189 to 441 s each on 16 vCPUs (AMD EPYC, Intel Xeon).", "levels of the glass in the DFT code, once with HSE06 and twice with dielectric-dependent PBE0, 6 runs (129 atoms): 208 to 407 s each on 16 vCPUs (AMD EPYC).", "melt and quench of the insulator on the channel with PET-MAD, 10 runs (302 atoms): 709 to 1,896 s each on 16 vCPUs (AMD EPYC, Intel Xeon).", "r²SCAN relaxation of the stack in the DFT code, 10 runs (398 atoms): 198 to 577 s each on 16 vCPUs (AMD EPYC, Intel Xeon)."]}